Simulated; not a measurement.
{"formula": "YOF", "space_group": "Pnma", "property": "point defect", "of": {"defect": "Ni on Y's site"}, "method": {"name": "DD-RSH-CAM supercell at one k-point, with the atoms held where r²SCAN left them after a search in PBEsol, and corrected for its size", "program": "VASP 6.6.1, with our DFT code for the band gap and the permittivities, and pydefect 0.10.1 for the correction", "known_error": "Only four levels of V to Ni in semiconductors were checked, which were 0.5 eV from measured ones on average and up to 1.2."}, "notes": ["Charges from +1 to −3 were calculated, in a supercell of 96 atoms whose images lie 11.0 Å apart. There, at one mean-value k-point, away from Γ, VASP relaxed 24 defect structures with PBEsol, and then, with r²SCAN, the best at each charge that the defect held. A relaxation stops, often at its first step in the second functional, once it is predicted to gain under 4 meV more in the first or 8 meV in the second, and that gain is counted. One that runs out of steps may have up to 50 meV left. The size correction (after Kumagai and Oba) uses a static permittivity of 8.4 to 13.8 by axis.", "Only the nearest neighbours are listed, so longer bonds may be left out.", "The remaining notes are on the crystal's structure and ground state.", "The gap in r²SCAN is typically 20 to 30% too narrow, by our tests."], "caution": "Some of these results are doubtful; see the notes after them.", "structure": {"cell": {"a": 10.961, "b": 3.697, "c": 4.064}, "sites": [["Y", "4c", 0.1014, 0.25, 0.2467], ["O", "4c", 0.0165, 0.25, 0.7449], ["F", "4c", 0.2736, 0.25, 0.5884]], "relaxed_in": "r²SCAN", "starting_structure": "a calculated one from the Alexandria database"}, "values": {"host_band_gap_eV": 8.51, "stable_charges": [1, 0, -1, -2, -3], "transition_levels": [{"charges": "+1/0", "above_valence_band_eV": 0.48, "below_conduction_band_eV": 8.03}, {"charges": "0/-1", "above_valence_band_eV": 2.19, "below_conduction_band_eV": 6.32}, {"charges": "-1/-2", "above_valence_band_eV": 7.28, "below_conduction_band_eV": 1.23}, {"charges": "-2/-3", "above_valence_band_eV": 8.15, "below_conduction_band_eV": 0.36}]}, "ground_state": {"method": "r²SCAN", "program": "our DFT code", "energy_above_hull_meV_per_atom": 19, "magnetic_order": "none"}, "notes_on_the_results": {"notes": ["VASP then ran DD-RSH-CAM on five of the defect's structures and on the perfect cell, with the atoms held. Those are the states that were stable in r²SCAN or might become so, with any other spin that lay lowest in PBEsol but that neither of the two could hold, and the hybrid hasn't tested any other charge. The valence-band top is the perfect cell's highest level, moved by r²SCAN's step from its k-point to the true top, and the gap of 8.5 eV is DD-RSH-CAM's by our DFT code. DD-RSH-CAM's share of exact exchange falls from 100% at short range to 32% at long range, which is the inverse of the crystal's electronic permittivity, and is half way between at 0.3 Å.", "As the Fermi level rises through the gap, the defect's charge goes from +1 to 0, then −1, then −2, then −3. (+1/0) lies 0.48 eV above the valence-band top and 8.03 eV below the conduction-band bottom. (0/−1) lies 2.19 eV above the valence-band top and 6.32 eV below the conduction-band bottom. (−1/−2) lies 7.28 eV above the valence-band top and 1.23 eV below the conduction-band bottom. (−2/−3) lies 8.15 eV above the valence-band top and 0.36 eV below the conduction-band bottom.", "Counting from the valence-band top, the study from r²SCAN's energies, in HSE06's gap of 6.7 eV, has (+1/0) at 0.68 eV; (0/−1) at 2.50 eV; (−1/−2) at 4.47 eV. That puts (+1/0) 5.97 eV, (0/−1) 4.16 eV and (−1/−2) 2.18 eV below HSE06's conduction-band bottom.", "At a charge of −1, with two unpaired electrons and 92% of the atoms' spin on one Ni, it has 4 O at 1.95 to 2.04 Å, where Y had 4 O at 2.23 to 2.26 Å and 3 F at 2.34 to 2.39 Å (of which 3 F are now 3.08 to 3.12 Å away), and lies 0.7 Å off the site. At a charge of −2, with one unpaired electron and 90% of the atoms' spin on one Ni, it has 4 O at 1.99 to 2.06 Å, where Y had 4 O at 2.23 to 2.26 Å and 3 F at 2.34 to 2.39 Å (of which 3 F are now 3.48 Å away), and lies 1.1 Å off the site. At a charge of 0, with one unpaired electron and 75% of the atoms' spin on one Ni, it has 4 O at 1.81 to 1.90 Å, where Y had 4 O at 2.23 to 2.26 Å and 3 F at 2.34 to 2.39 Å (of which 3 F are now 3.28 to 3.34 Å away), and lies 0.9 Å off the site. At a charge of −3, with two unpaired electrons and 81% of the atoms' spin on one Ni, it has 4 O at 2.02 to 2.06 Å, where Y had 4 O at 2.23 to 2.26 Å and 3 F at 2.34 to 2.39 Å (of which 3 F are now 3.56 to 3.61 Å away), and lies 1.2 Å off the site. At a charge of +1, with two unpaired electrons and 91% of the atoms' spin on one Ni, it has 4 O at 1.80 Å, where Y had 4 O at 2.23 to 2.26 Å and 3 F at 2.34 to 2.39 Å (of which 3 F are now 3.22 to 3.36 Å away), and lies 0.9 Å off the site.", "At a charge of +1 at least one starting structure didn't settle, or rearranged the whole cell, and is left out. Where Ni has a partly filled d or f shell, its levels are less sure, since its structures and spins come from semilocal functionals, and a hybrid too can misplace such a shell.", "In r²SCAN another spin lay about as low at a charge of −1. The hybrid may not have been run with that spin, so such a charge may be more stable than it seems here.", "In the study in r²SCAN, the last hole at a charge of +1 is bound hardly more deeply, if at all, than one that traps itself in the perfect crystal, which gains 0.75 eV with its self-interaction avoided. So it may belong or pass to the host, and that charge may not be stable. In the study in r²SCAN, the last electron at a charge of −3 is bound hardly more deeply, if at all, than one that traps itself in the perfect crystal, which gains 0.69 eV with its self-interaction avoided. So it may belong or pass to the host, and that charge may not be stable. In our tests on nine oxides of Zn, Cd or main-group metals, DD-RSH-CAM's gap was always wider than the measured one, by 0.7 eV on average. So this gap may be too wide, and levels may lie nearer one edge or both than is given.", "The remaining notes are on the crystal's structure and ground state.", "The crystal lies 19 meV per atom above another structure of this formula, a measured one (COD 2106385) in space group R-3m."]}, "run_times": {"this_property": ["Our DFT code, r²SCAN DFPT permittivity and Born charges with their ground state (12 atoms, 60 k-points, further k-points of its own for the field's response): 8 s on 16 vCPUs (AMD EPYC).", "Our DFT code, RPA@r²SCAN dielectric matrix at one q-point with its ground state (12 atoms, 4 k-points, 687 empty bands, 150 eV screening cutoff): 11 s on 16 vCPUs (Intel Xeon).", "Our DFT code, DD-RSH-CAM single point (12 atoms, 36 k-points): 19 s on 16 vCPUs (Intel Xeon).", "Our DFT code, r²SCAN single point (12 atoms, 60 k-points): 7 s on 4 vCPUs (AMD EPYC).", "Our DFT code, HSE06 single point (12 atoms, 36 k-points): 25 s on 16 vCPUs (AMD EPYC).", "Our DFT code, r²SCAN single point with band energies (12 atoms, 120 k-points, bands at 4 k-points): 13 s on 4 vCPUs (AMD EPYC).", "Our DFT code, r²SCAN DFPT Γ-point phonons, permittivity and Born charges with their ground state (12 atoms, 60 k-points, further k-points of its own for the field's response): 19 s on 16 vCPUs (AMD EPYC).", "pydefect, finite-size charge corrections, 30 runs: 2 to 4 s each on 4 vCPUs, summing to 73 s.", "Its runs, timed or not, include those on the perfect crystal, and the semilocal search for the defect's structures."]}}